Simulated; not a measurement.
{"material": "amorphous La₀.₆Al₀.₄O₁.₅ on 4H-SiC", "family": "amorphous insulators on GaN and silicon carbide", "design": {"channel": "4H-SiC", "host": "La", "guest": "Al", "share": 0.4, "nitrogen": 0}, "what": "one periodic stack of amorphous La₀.₆Al₀.₄O₁.₅ and 4H-SiC(0001), with two interfaces", "formula": "Al15La23C120H24O69Si120", "method": "Quenched from the melt with the learned potential PET-MAD, and partly relaxed in r²SCAN with the channel's inner planes held. The barriers use this stack's line-up, HSE06 edges for the channel, and dielectric-dependent PBE0 edges for the vibrating glass. The channel is two mirrored halves, whose backs are capped with hydrogen and face each other across a gap.", "check_against_measurements": {"summary": "Barriers for holes were compared with 18 photoemission values from three groups, mostly of simple oxides on GaN. A change of insulator within one group's values was 0.63 eV off, against 1.03 eV for predicting no change, but among the metal oxides alone it was hardly better than predicting no change. Barriers for electrons failed the same check (1.6 eV off, no better than no change), and oxynitrides, the interface's own dipole and the other properties are unchecked.", "properties": {"barrier for holes": {"bar": "missed, with an error in a change of 0.63 eV, where 0.5 was allowed and predicting no change gives 1.03", "least_change_taken_as_resolved": "0.65 eV"}}, "failed": {"barrier for electrons": "an error in a change of 1.63 eV, against a bar of 0.50 and 1.60 for predicting no change"}}, "known_limit": "Against 12 measured cases on GaN and SiC, ten of this method's conduction edges were within about 0.8 eV, as often high as low. MgO's was about 3 eV too low, and that of an oxide of Al and Ti 1.5 eV too high. So a change in the barrier for electrons between insulators was no better than predicting none.", "caveats": ["By our own rule, a cell is partly crystallised if its cations' strongest Bragg peak is over half a perfect crystal's. Glassy ones have 0.15 to 0.4 of it, and some lie between.", "The hybrid's gaps of these glasses can miss those of real films by about 2 eV either way. Silica's is 9.9 eV against a measured 8.9 (Afanas'ev and Stesmans, 2000), and MgO's barriers on GaN are 2.3 eV for holes and 0.1 for electrons, against a measured 1.2 and 2.8 (Supardan and colleagues, 2019)."], "quench_ps": 13.8, "partly_crystallised": false, "strongest_bragg_peak_of_the_cations": 0.29, "barriers_ev": {"electrons": 0.191, "holes": 2.64}, "r2scan_gap_at_one_k_point_ev": 2.732, "largest_force_left_ev_angstrom": 0.086, "structure_from_learned_potential": {"lattice_angstrom": [[9.228, 5.328, 0.0], [-9.228, 5.328, 0.0], [0.0, 0.0, 45.789]], "sites_fractional": [["Si", 0.0037, 0.5041, 0.5996], ["Si", 0.1703, 0.8395, 0.5963], ["Si", 0.0008, 0.0054, 0.5972], ["Si", 0.1705, 0.3375, 0.5985], ["Si", 0.3363, 0.6742, 0.5981], ["Si", 0.3358, 0.1655, 0.5994], ["Si", 0.5027, 0.5028, 0.5967], ["Si", 0.6737, 0.8364, 0.5985], ["Si", 0.5003, 0.0067, 0.5987], ["Si", 0.6697, 0.338, 0.6001], ["Si", 0.8375, 0.671, 0.5987], ["Si", 0.8311, 0.1647, 0.5996], ["C", 0.1687, 0.6692, 0.5845], ["C", 0.3369, 0.0045, 0.5834], ["C", 0.1708, 0.1708, 0.5855], ["C", 0.3352, 0.5048, 0.5845], ["C", 0.5054, 0.8394, 0.5861], ["C", 0.5016, 0.3345, 0.5854], ["C", 0.6699, 0.6689, 0.5846], ["C", 0.8339, 0.0026, 0.5839], ["C", 0.6685, 0.1712, 0.5855], ["C", 0.8364, 0.5035, 0.5858], ["C", 0.0006, 0.8373, 0.5842], ["C", 0.0007, 0.3339, 0.5863], ["Si", 0.1667, 0.6665, 0.5434], ["Si", 0.3343, 0.0012, 0.543], ["Si", 0.1676, 0.1674, 0.5437], ["Si", 0.3332, 0.5007, 0.5433], ["Si", 0.501, 0.8347, 0.5439], ["Si", 0.5003, 0.3329, 0.5438], ["Si", 0.6675, 0.6672, 0.5433], ["Si", 0.833, 0.0005, 0.5432], ["Si", 0.6669, 0.1676, 0.544], ["Si", 0.8338, 0.5005, 0.544], ["Si", 0.9996, 0.8336, 0.5432], ["Si", 0.9998, 0.3332, 0.5441], ["C", 0.1667, 0.5, 0.5299], ["C", 0.3333, 0.8333, 0.5299], ["C", 0.1667, 1.0, 0.5299], ["C", 0.3333, 0.3333, 0.5299], ["C", 0.5, 0.6667, 0.5299], ["C", 0.5, 0.1667, 0.5299], ["C", 0.6667, 0.5, 0.5299], ["C", 0.8333, 0.8333, 0.5299], ["C", 0.6667, 1.0, 0.5299], ["C", 0.8333, 0.3333, 0.5299], ["C", 0.0, 0.6667, 0.5299], ["C", 0.0, 0.1667, 0.5299], ["Si", 0.1667, 0.5, 0.4885], ["Si", 0.3333, 0.8333, 0.4885], ["Si", 0.1667, 1.0, 0.4885], ["Si", 0.3333, 0.3333, 0.4885], ["Si", 0.5, 0.6667, 0.4885], ["Si", 0.5, 0.1667, 0.4885], ["Si", 0.6667, 0.5, 0.4885], ["Si", 0.8333, 0.8333, 0.4885], ["Si", 0.6667, 1.0, 0.4885], ["Si", 0.8333, 0.3333, 0.4885], ["Si", 0.0, 0.6667, 0.4885], ["Si", 0.0, 0.1667, 0.4885], ["C", 0.1667, 0.6667, 0.4747], ["C", 0.3333, 0.0, 0.4747], ["C", 0.1667, 0.1667, 0.4747], ["C", 0.3333, 0.5, 0.4747], ["C", 0.5, 0.8333, 0.4747], ["C", 0.5, 0.3333, 0.4747], ["C", 0.6667, 0.6667, 0.4747], ["C", 0.8333, 0.0, 0.4747], ["C", 0.6667, 0.1667, 0.4747], ["C", 0.8333, 0.5, 0.4747], ["C", 0.0, 0.8333, 0.4747], ["C", 0.0, 0.3333, 0.4747], ["Si", 0.1667, 0.6667, 0.4335], ["Si", 0.3333, 0.0, 0.4335], ["Si", 0.1667, 0.1667, 0.4335], ["Si", 0.3333, 0.5, 0.4335], ["Si", 0.5, 0.8333, 0.4335], ["Si", 0.5, 0.3333, 0.4335], ["Si", 0.6667, 0.6667, 0.4335], ["Si", 0.8333, 0.0, 0.4335], ["Si", 0.6667, 0.1667, 0.4335], ["Si", 0.8333, 0.5, 0.4335], ["Si", 0.0, 0.8333, 0.4335], ["Si", 0.0, 0.3333, 0.4335], ["C", 1.0, 0.5, 0.4199], ["C", 0.1667, 0.8333, 0.4199], ["C", 0.0, 0.0, 0.4199], ["C", 0.1667, 0.3333, 0.4199], ["C", 0.3333, 0.6667, 0.4199], ["C", 0.3333, 0.1667, 0.4199], ["C", 0.5, 0.5, 0.4199], ["C", 0.6667, 0.8333, 0.4199], ["C", 0.5, 1.0, 0.4199], ["C", 0.6667, 0.3333, 0.4199], ["C", 0.8333, 0.6667, 0.4199], ["C", 0.8333, 0.1667, 0.4199], ["Si", 1.0, 0.5, 0.3785], ["Si", 0.1667, 0.8333, 0.3785], ["Si", 0.0, 0.0, 0.3785], ["Si", 0.1667, 0.3333, 0.3785], ["Si", 0.3333, 0.6667, 0.3785], ["Si", 0.3333, 0.1667, 0.3785], ["Si", 0.5, 0.5, 0.3785], ["Si", 0.6667, 0.8333, 0.3785], ["Si", 0.5, 1.0, 0.3785], ["Si", 0.6667, 0.3333, 0.3785], ["Si", 0.8333, 0.6667, 0.3785], ["Si", 0.8333, 0.1667, 0.3785], ["C", 0.1667, 0.6667, 0.3648], ["C", 0.3333, 0.0, 0.3648], ["C", 0.1667, 0.1667, 0.3648], ["C", 0.3333, 0.5, 0.3648], ["C", 0.5, 0.8333, 0.3648], ["C", 0.5, 0.3333, 0.3648], ["C", 0.6667, 0.6667, 0.3648], ["C", 0.8333, 0.0, 0.3648], ["C", 0.6667, 0.1667, 0.3648], ["C", 0.8333, 0.5, 0.3648], ["C", 0.0, 0.8333, 0.3648], ["C", 0.0, 0.3333, 0.3648], ["H", 0.1667, 0.6667, 0.3414], ["H", 0.3333, 0.0, 0.3414], ["H", 0.1667, 0.1667, 0.3414], ["H", 0.3333, 0.5, 0.3414], ["H", 0.5, 0.8333, 0.3414], ["H", 0.5, 0.3333, 0.3414], ["H", 0.6667, 0.6667, 0.3414], ["H", 0.8333, 0.0, 0.3414], ["H", 0.6667, 0.1667, 0.3414], ["H", 0.8333, 0.5, 0.3414], ["H", 0.0, 0.8333, 0.3414], ["H", 0.0, 0.3333, 0.3414], ["Si", 0.996, 0.4975, 0.0005], ["Si", 0.1652, 0.8254, 0.0002], ["Si", 0.006, 0.9993, 0.9995], ["Si", 0.1635, 0.3324, 0.999], ["Si", 0.3314, 0.6618, 0.9994], ["Si", 0.3347, 0.1705, 0.9987], ["Si", 0.5051, 0.5035, 0.9985], ["Si", 0.6724, 0.8382, 0.9996], ["Si", 0.4995, 0.9989, 0.0002], ["Si", 0.6667, 0.3342, 0.001], ["Si", 0.8372, 0.6717, 0.0001], ["Si", 0.8352, 0.1681, 0.0016], ["C", 0.1665, 0.6622, 0.0141], ["C", 0.3325, 0.9997, 0.0123], ["C", 0.1685, 0.1682, 0.0131], ["C", 0.3347, 0.498, 0.0126], ["C", 0.4999, 0.8321, 0.0127], ["C", 0.5008, 0.335, 0.0131], ["C", 0.6687, 0.6699, 0.0132], ["C", 0.8386, 0.0022, 0.0135], ["C", 0.6659, 0.1662, 0.0141], ["C", 0.8315, 0.5011, 0.014], ["C", 0.0038, 0.8339, 0.0141], ["C", 0.9997, 0.3335, 0.0142], ["Si", 0.1667, 0.6658, 0.0551], ["Si", 0.3329, 0.0001, 0.0545], ["Si", 0.1671, 0.167, 0.0546], ["Si", 0.3336, 0.4995, 0.0544], ["Si", 0.4998, 0.8328, 0.0546], ["Si", 0.4998, 0.3338, 0.0548], ["Si", 0.6667, 0.6671, 0.0547], ["Si", 0.8346, 0.0002, 0.055], ["Si", 0.6664, 0.1666, 0.0554], ["Si", 0.8329, 0.5003, 0.0551], ["Si", 0.0007, 0.8335, 0.0551], ["Si", 0.0003, 0.3335, 0.0552], ["C", 0.1667, 0.5, 0.0686], ["C", 0.3333, 0.8333, 0.0686], ["C", 0.1667, 1.0, 0.0686], ["C", 0.3333, 0.3333, 0.0686], ["C", 0.5, 0.6667, 0.0686], ["C", 0.5, 0.1667, 0.0686], ["C", 0.6667, 0.5, 0.0686], ["C", 0.8333, 0.8333, 0.0686], ["C", 0.6667, 1.0, 0.0686], ["C", 0.8333, 0.3333, 0.0686], ["C", 0.0, 0.6667, 0.0686], ["C", 0.0, 0.1667, 0.0686], ["Si", 0.1667, 0.5, 0.11], ["Si", 0.3333, 0.8333, 0.11], ["Si", 0.1667, 1.0, 0.11], ["Si", 0.3333, 0.3333, 0.11], ["Si", 0.5, 0.6667, 0.11], ["Si", 0.5, 0.1667, 0.11], ["Si", 0.6667, 0.5, 0.11], ["Si", 0.8333, 0.8333, 0.11], ["Si", 0.6667, 1.0, 0.11], ["Si", 0.8333, 0.3333, 0.11], ["Si", 0.0, 0.6667, 0.11], ["Si", 0.0, 0.1667, 0.11], ["C", 0.1667, 0.6667, 0.1238], ["C", 0.3333, 0.0, 0.1238], ["C", 0.1667, 0.1667, 0.1238], ["C", 0.3333, 0.5, 0.1238], ["C", 0.5, 0.8333, 0.1238], ["C", 0.5, 0.3333, 0.1238], ["C", 0.6667, 0.6667, 0.1238], ["C", 0.8333, 0.0, 0.1238], ["C", 0.6667, 0.1667, 0.1238], ["C", 0.8333, 0.5, 0.1238], ["C", 0.0, 0.8333, 0.1238], ["C", 0.0, 0.3333, 0.1238], ["Si", 0.1667, 0.6667, 0.165], ["Si", 0.3333, 0.0, 0.165], ["Si", 0.1667, 0.1667, 0.165], ["Si", 0.3333, 0.5, 0.165], ["Si", 0.5, 0.8333, 0.165], ["Si", 0.5, 0.3333, 0.165], ["Si", 0.6667, 0.6667, 0.165], ["Si", 0.8333, 0.0, 0.165], ["Si", 0.6667, 0.1667, 0.165], ["Si", 0.8333, 0.5, 0.165], ["Si", 0.0, 0.8333, 0.165], ["Si", 0.0, 0.3333, 0.165], ["C", 1.0, 0.5, 0.1786], ["C", 0.1667, 0.8333, 0.1786], ["C", 0.0, 0.0, 0.1786], ["C", 0.1667, 0.3333, 0.1786], ["C", 0.3333, 0.6667, 0.1786], ["C", 0.3333, 0.1667, 0.1786], ["C", 0.5, 0.5, 0.1786], ["C", 0.6667, 0.8333, 0.1786], ["C", 0.5, 1.0, 0.1786], ["C", 0.6667, 0.3333, 0.1786], ["C", 0.8333, 0.6667, 0.1786], ["C", 0.8333, 0.1667, 0.1786], ["Si", 1.0, 0.5, 0.22], ["Si", 0.1667, 0.8333, 0.22], ["Si", 0.0, 0.0, 0.22], ["Si", 0.1667, 0.3333, 0.22], ["Si", 0.3333, 0.6667, 0.22], ["Si", 0.3333, 0.1667, 0.22], ["Si", 0.5, 0.5, 0.22], ["Si", 0.6667, 0.8333, 0.22], ["Si", 0.5, 1.0, 0.22], ["Si", 0.6667, 0.3333, 0.22], ["Si", 0.8333, 0.6667, 0.22], ["Si", 0.8333, 0.1667, 0.22], ["C", 0.1667, 0.6667, 0.2337], ["C", 0.3333, 0.0, 0.2337], ["C", 0.1667, 0.1667, 0.2337], ["C", 0.3333, 0.5, 0.2337], ["C", 0.5, 0.8333, 0.2337], ["C", 0.5, 0.3333, 0.2337], ["C", 0.6667, 0.6667, 0.2337], ["C", 0.8333, 0.0, 0.2337], ["C", 0.6667, 0.1667, 0.2337], ["C", 0.8333, 0.5, 0.2337], ["C", 0.0, 0.8333, 0.2337], ["C", 0.0, 0.3333, 0.2337], ["H", 0.1667, 0.6667, 0.2571], ["H", 0.3333, 0.0, 0.2571], ["H", 0.1667, 0.1667, 0.2571], ["H", 0.3333, 0.5, 0.2571], ["H", 0.5, 0.8333, 0.2571], ["H", 0.5, 0.3333, 0.2571], ["H", 0.6667, 0.6667, 0.2571], ["H", 0.8333, 0.0, 0.2571], ["H", 0.6667, 0.1667, 0.2571], ["H", 0.8333, 0.5, 0.2571], ["H", 0.0, 0.8333, 0.2571], ["H", 0.0, 0.3333, 0.2571], ["O", 0.3831, 0.5322, 0.6844], ["La", 0.8122, 0.0691, 0.8262], ["Al", 0.7867, 0.2929, 0.887], ["O", 0.6639, 0.3214, 0.9641], ["La", 0.5916, 0.9276, 0.6699], ["O", 0.6964, 0.8373, 0.6346], ["O", 0.2145, 0.6558, 0.7082], ["O", 0.5135, 0.8404, 0.7182], ["O", 0.0777, 0.3481, 0.6974], ["La", 0.7312, 0.5242, 0.9315], ["O", 0.2126, 0.3575, 0.7992], ["O", 0.9813, 0.4913, 0.9654], ["O", 0.6704, 0.3455, 0.636], ["O", 0.4705, 0.3996, 0.8365], ["La", 0.6393, 0.7101, 0.8629], ["La", 0.1224, 0.5906, 0.9281], ["O", 0.5981, 0.3079, 0.7834], ["La", 0.8664, 0.3233, 0.6703], ["O", 0.6379, 0.0629, 0.7902], ["O", 0.0723, 0.9042, 0.7899], ["O", 0.9888, 0.0099, 0.6327], ["Al", 0.5163, 0.3493, 0.8697], ["O", 0.8863, 0.4597, 0.9049], ["Al", 0.0094, 0.4987, 0.8014], ["La", 0.5649, 0.6629, 0.7353], ["O", 0.8183, 0.1507, 0.6353], ["O", 0.6846, 0.8569, 0.964], ["O", 0.9802, 0.0675, 0.7145], ["O", 0.3498, 0.9399, 0.6874], ["Al", 0.893, 0.8789, 0.786], ["O", 0.7612, 0.7859, 0.6901], ["La", 0.5055, 0.8108, 0.9317], ["O", 0.8388, 0.6843, 0.6352], ["O", 0.7139, 0.8477, 0.9017], ["O", 0.2786, 0.1275, 0.7556], ["La", 0.2092, 0.9779, 0.933], ["Al", 0.7254, 0.2475, 0.7815], ["O", 0.0318, 0.829, 0.731], ["O", 0.7845, 0.6143, 0.8511], ["O", 0.6865, 0.145, 0.9132], ["O", 0.6267, 0.4737, 0.7256], ["Al", 0.3456, 0.834, 0.7182], ["Al", 0.67, 0.1706, 0.9504], ["O", 0.1092, 0.9121, 0.8804], ["Al", 0.4433, 0.1095, 0.663], ["O", 0.6353, 0.2785, 0.8676], ["Al", 0.3475, 0.5195, 0.6473], ["La", 0.2884, 0.1868, 0.8064], ["O", 0.8667, 0.5312, 0.69], ["O", 0.5484, 0.4849, 0.8958], ["O", 0.3092, 0.8899, 0.7519], ["La", 0.3218, 0.3693, 0.9297], ["La", 0.6368, 0.4877, 0.672], ["O", 0.344, 0.672, 0.6345], ["La", 0.6713, 0.5346, 0.8055], ["Al", 0.1642, 0.0952, 0.8758], ["O", 0.1511, 0.3301, 0.9635], ["La", 0.4245, 0.8602, 0.7983], ["O", 0.9143, 0.0499, 0.78], ["Al", 0.935, 0.8894, 0.7091], ["Al", 0.2768, 0.5083, 0.7765], ["O", 0.8109, 0.8374, 0.8212], ["La", 0.8899, 0.0478, 0.9301], ["La", 0.8764, 0.5654, 0.7402], ["O", 0.0161, 0.9953, 0.9637], ["O", 0.0073, 0.5083, 0.6353], ["O", 0.1614, 0.8051, 0.9646], ["O", 0.8972, 0.2434, 0.8672], ["O", 0.4928, 0.0143, 0.6346], ["O", 0.2482, 0.5024, 0.8982], ["O", 0.1266, 0.5348, 0.7719], ["O", 0.822, 0.1696, 0.9654], ["O", 0.8448, 0.6823, 0.9648], ["La", 0.0295, 0.7649, 0.8388], ["O", 0.179, 0.8501, 0.6308], ["O", 0.4955, 0.5087, 0.6328], ["La", 0.1634, 0.1676, 0.6722], ["O", 0.1141, 0.1492, 0.8442], ["O", 0.4121, 0.2352, 0.6864], ["O", 0.3179, 0.9649, 0.8276], ["O", 0.451, 0.6555, 0.7834], ["La", 0.0029, 0.2389, 0.7488], ["La", 0.4492, 0.0112, 0.87], ["O", 0.5177, 0.5055, 0.9625], ["O", 0.5144, 0.0109, 0.9633], ["O", 0.888, 0.309, 0.8025], ["O", 0.1934, 0.3538, 0.6351], ["O", 0.3566, 0.1864, 0.8814], ["O", 0.3372, 0.1535, 0.6353], ["O", 0.3329, 0.8553, 0.9089], ["O", 0.0228, 0.9013, 0.6758], ["O", 0.7956, 0.2973, 0.7451], ["O", 0.1157, 0.1507, 0.9077], ["Al", 0.8607, 0.8458, 0.6525], ["O", 0.328, 0.6548, 0.9632], ["La", 0.508, 0.2149, 0.7307], ["La", 0.0968, 0.7216, 0.6693], ["La", 0.1403, 0.391, 0.8546], ["O", 0.1086, 0.5791, 0.8333], ["O", 0.7757, 0.7306, 0.7631], ["O", 0.5647, 0.8964, 0.844], ["O", 0.336, 0.1788, 0.9626], ["Al", 0.171, 0.9369, 0.7564], ["Al", 0.237, 0.5036, 0.7075], ["O", 0.6165, 0.1589, 0.6841], ["O", 0.2959, 0.4634, 0.7403], ["O", 0.9034, 0.5788, 0.7942]]}, "structure_after_r2scan": {"lattice_angstrom": [[9.228, 5.328, 0.0], [-9.228, 5.328, 0.0], [0.0, 0.0, 45.789]], "sites_fractional": [["Si", 0.0013, 0.501, 0.5997], ["Si", 0.1682, 0.8372, 0.5969], ["Si", 0.9981, 0.0017, 0.5973], ["Si", 0.1673, 0.334, 0.5984], ["Si", 0.3346, 0.6718, 0.5984], ["Si", 0.3335, 0.1631, 0.5993], ["Si", 0.5004, 0.5005, 0.5969], ["Si", 0.6712, 0.834, 0.5983], ["Si", 0.4975, 0.0038, 0.5985], ["Si", 0.6676, 0.3355, 0.5998], ["Si", 0.8349, 0.6676, 0.5985], ["Si", 0.8287, 0.1614, 0.5994], ["C", 0.1671, 0.6672, 0.5849], ["C", 0.3343, 0.0017, 0.5834], ["C", 0.1682, 0.1678, 0.5856], ["C", 0.333, 0.5024, 0.5846], ["C", 0.5032, 0.837, 0.5861], ["C", 0.4996, 0.3328, 0.5855], ["C", 0.6676, 0.6664, 0.5846], ["C", 0.8322, 1.0, 0.5838], ["C", 0.6662, 0.1685, 0.5854], ["C", 0.8346, 0.5011, 0.5856], ["C", 0.999, 0.8346, 0.5843], ["C", 0.9986, 0.3316, 0.5862], ["Si", 0.1666, 0.6663, 0.5436], ["Si", 0.3339, 0.0008, 0.5431], ["Si", 0.1671, 0.1668, 0.5438], ["Si", 0.3328, 0.5004, 0.5434], ["Si", 0.5008, 0.8343, 0.5439], ["Si", 0.5, 0.3326, 0.5439], ["Si", 0.6672, 0.6668, 0.5434], ["Si", 0.8327, 1.0, 0.5432], ["Si", 0.6665, 0.1672, 0.544], ["Si", 0.8335, 0.5001, 0.544], ["Si", 0.9994, 0.8332, 0.5433], ["Si", 0.9994, 0.3328, 0.5442], ["C", 0.1667, 0.5, 0.5299], ["C", 0.3333, 0.8333, 0.5299], ["C", 0.1667, 1.0, 0.5299], ["C", 0.3333, 0.3333, 0.5299], ["C", 0.5, 0.6667, 0.5299], ["C", 0.5, 0.1667, 0.5299], ["C", 0.6667, 0.5, 0.5299], ["C", 0.8333, 0.8333, 0.5299], ["C", 0.6667, 1.0, 0.5299], ["C", 0.8333, 0.3333, 0.5299], ["C", 0.0, 0.6667, 0.5299], ["C", 0.0, 0.1667, 0.5299], ["Si", 0.1667, 0.5, 0.4885], ["Si", 0.3333, 0.8333, 0.4885], ["Si", 0.1667, 1.0, 0.4885], ["Si", 0.3333, 0.3333, 0.4885], ["Si", 0.5, 0.6667, 0.4885], ["Si", 0.5, 0.1667, 0.4885], ["Si", 0.6667, 0.5, 0.4885], ["Si", 0.8333, 0.8333, 0.4885], ["Si", 0.6667, 1.0, 0.4885], ["Si", 0.8333, 0.3333, 0.4885], ["Si", 0.0, 0.6667, 0.4885], ["Si", 0.0, 0.1667, 0.4885], ["C", 0.1667, 0.6667, 0.4747], ["C", 0.3333, 0.0, 0.4747], ["C", 0.1667, 0.1667, 0.4747], ["C", 0.3333, 0.5, 0.4747], ["C", 0.5, 0.8333, 0.4747], ["C", 0.5, 0.3333, 0.4747], ["C", 0.6667, 0.6667, 0.4747], ["C", 0.8333, 0.0, 0.4747], ["C", 0.6667, 0.1667, 0.4747], ["C", 0.8333, 0.5, 0.4747], ["C", 0.0, 0.8333, 0.4747], ["C", 0.0, 0.3333, 0.4747], ["Si", 0.1667, 0.6667, 0.4335], ["Si", 0.3333, 0.0, 0.4335], ["Si", 0.1667, 0.1667, 0.4335], ["Si", 0.3333, 0.5, 0.4335], ["Si", 0.5, 0.8333, 0.4335], ["Si", 0.5, 0.3333, 0.4335], ["Si", 0.6667, 0.6667, 0.4335], ["Si", 0.8333, 0.0, 0.4335], ["Si", 0.6667, 0.1667, 0.4335], ["Si", 0.8333, 0.5, 0.4335], ["Si", 0.0, 0.8333, 0.4335], ["Si", 0.0, 0.3333, 0.4335], ["C", 1.0, 0.5, 0.4199], ["C", 0.1667, 0.8333, 0.4199], ["C", 0.0, 0.0, 0.4199], ["C", 0.1667, 0.3333, 0.4199], ["C", 0.3333, 0.6667, 0.4199], ["C", 0.3333, 0.1667, 0.4199], ["C", 0.5, 0.5, 0.4199], ["C", 0.6667, 0.8333, 0.4199], ["C", 0.5, 1.0, 0.4199], ["C", 0.6667, 0.3333, 0.4199], ["C", 0.8333, 0.6667, 0.4199], ["C", 0.8333, 0.1667, 0.4199], ["Si", 1.0, 0.5, 0.3785], ["Si", 0.1667, 0.8333, 0.3785], ["Si", 0.0, 0.0, 0.3785], ["Si", 0.1667, 0.3333, 0.3785], ["Si", 0.3333, 0.6667, 0.3785], ["Si", 0.3333, 0.1667, 0.3785], ["Si", 0.5, 0.5, 0.3785], ["Si", 0.6667, 0.8333, 0.3785], ["Si", 0.5, 1.0, 0.3785], ["Si", 0.6667, 0.3333, 0.3785], ["Si", 0.8333, 0.6667, 0.3785], ["Si", 0.8333, 0.1667, 0.3785], ["C", 0.1667, 0.6667, 0.3648], ["C", 0.3333, 0.0, 0.3648], ["C", 0.1667, 0.1667, 0.3648], ["C", 0.3333, 0.5, 0.3648], ["C", 0.5, 0.8333, 0.3648], ["C", 0.5, 0.3333, 0.3648], ["C", 0.6667, 0.6667, 0.3648], ["C", 0.8333, 0.0, 0.3648], ["C", 0.6667, 0.1667, 0.3648], ["C", 0.8333, 0.5, 0.3648], ["C", 0.0, 0.8333, 0.3648], ["C", 0.0, 0.3333, 0.3648], ["H", 0.1667, 0.6667, 0.3414], ["H", 0.3333, 0.0, 0.3414], ["H", 0.1667, 0.1667, 0.3414], ["H", 0.3333, 0.5, 0.3414], ["H", 0.5, 0.8333, 0.3414], ["H", 0.5, 0.3333, 0.3414], ["H", 0.6667, 0.6667, 0.3414], ["H", 0.8333, 0.0, 0.3414], ["H", 0.6667, 0.1667, 0.3414], ["H", 0.8333, 0.5, 0.3414], ["H", 0.0, 0.8333, 0.3414], ["H", 0.0, 0.3333, 0.3414], ["Si", 0.9948, 0.496, 0.0008], ["Si", 0.1631, 0.8239, 0.0005], ["Si", 0.0035, 0.9978, 0.9996], ["Si", 0.1622, 0.3316, 0.9994], ["Si", 0.3291, 0.66, 0.9997], ["Si", 0.3326, 0.168, 0.9988], ["Si", 0.5025, 0.5009, 0.9985], ["Si", 0.67, 0.8358, 0.9998], ["Si", 0.4975, 0.9974, 0.0006], ["Si", 0.6654, 0.3323, 0.001], ["Si", 0.8348, 0.6692, 0.9999], ["Si", 0.8344, 0.1662, 0.0017], ["C", 0.165, 0.6611, 0.0143], ["C", 0.3307, 0.9981, 0.0126], ["C", 0.1668, 0.1666, 0.0132], ["C", 0.3334, 0.4969, 0.0129], ["C", 0.4982, 0.8306, 0.0128], ["C", 0.4994, 0.3329, 0.0131], ["C", 0.6668, 0.6677, 0.0131], ["C", 0.8366, 0.0003, 0.0137], ["C", 0.6652, 0.1648, 0.0142], ["C", 0.8301, 0.4996, 0.0139], ["C", 0.0012, 0.832, 0.014], ["C", 0.9983, 0.332, 0.0144], ["Si", 0.1664, 0.6654, 0.0551], ["Si", 0.3325, 0.9998, 0.0546], ["Si", 0.1668, 0.1667, 0.0545], ["Si", 0.3335, 0.4993, 0.0545], ["Si", 0.4994, 0.8324, 0.0546], ["Si", 0.4996, 0.3335, 0.0547], ["Si", 0.6664, 0.6667, 0.0546], ["Si", 0.8344, 1.0, 0.055], ["Si", 0.6663, 0.1664, 0.0553], ["Si", 0.8325, 0.5001, 0.055], ["Si", 0.0002, 0.8331, 0.055], ["Si", 0.0, 0.3331, 0.0552], ["C", 0.1667, 0.5, 0.0686], ["C", 0.3333, 0.8333, 0.0686], ["C", 0.1667, 1.0, 0.0686], ["C", 0.3333, 0.3333, 0.0686], ["C", 0.5, 0.6667, 0.0686], ["C", 0.5, 0.1667, 0.0686], ["C", 0.6667, 0.5, 0.0686], ["C", 0.8333, 0.8333, 0.0686], ["C", 0.6667, 1.0, 0.0686], ["C", 0.8333, 0.3333, 0.0686], ["C", 0.0, 0.6667, 0.0686], ["C", 0.0, 0.1667, 0.0686], ["Si", 0.1667, 0.5, 0.11], ["Si", 0.3333, 0.8333, 0.11], ["Si", 0.1667, 1.0, 0.11], ["Si", 0.3333, 0.3333, 0.11], ["Si", 0.5, 0.6667, 0.11], ["Si", 0.5, 0.1667, 0.11], ["Si", 0.6667, 0.5, 0.11], ["Si", 0.8333, 0.8333, 0.11], ["Si", 0.6667, 1.0, 0.11], ["Si", 0.8333, 0.3333, 0.11], ["Si", 0.0, 0.6667, 0.11], ["Si", 0.0, 0.1667, 0.11], ["C", 0.1667, 0.6667, 0.1238], ["C", 0.3333, 0.0, 0.1238], ["C", 0.1667, 0.1667, 0.1238], ["C", 0.3333, 0.5, 0.1238], ["C", 0.5, 0.8333, 0.1238], ["C", 0.5, 0.3333, 0.1238], ["C", 0.6667, 0.6667, 0.1238], ["C", 0.8333, 0.0, 0.1238], ["C", 0.6667, 0.1667, 0.1238], ["C", 0.8333, 0.5, 0.1238], ["C", 0.0, 0.8333, 0.1238], ["C", 0.0, 0.3333, 0.1238], ["Si", 0.1667, 0.6667, 0.165], ["Si", 0.3333, 0.0, 0.165], ["Si", 0.1667, 0.1667, 0.165], ["Si", 0.3333, 0.5, 0.165], ["Si", 0.5, 0.8333, 0.165], ["Si", 0.5, 0.3333, 0.165], ["Si", 0.6667, 0.6667, 0.165], ["Si", 0.8333, 0.0, 0.165], ["Si", 0.6667, 0.1667, 0.165], ["Si", 0.8333, 0.5, 0.165], ["Si", 0.0, 0.8333, 0.165], ["Si", 0.0, 0.3333, 0.165], ["C", 1.0, 0.5, 0.1786], ["C", 0.1667, 0.8333, 0.1786], ["C", 0.0, 0.0, 0.1786], ["C", 0.1667, 0.3333, 0.1786], ["C", 0.3333, 0.6667, 0.1786], ["C", 0.3333, 0.1667, 0.1786], ["C", 0.5, 0.5, 0.1786], ["C", 0.6667, 0.8333, 0.1786], ["C", 0.5, 1.0, 0.1786], ["C", 0.6667, 0.3333, 0.1786], ["C", 0.8333, 0.6667, 0.1786], ["C", 0.8333, 0.1667, 0.1786], ["Si", 1.0, 0.5, 0.22], ["Si", 0.1667, 0.8333, 0.22], ["Si", 0.0, 0.0, 0.22], ["Si", 0.1667, 0.3333, 0.22], ["Si", 0.3333, 0.6667, 0.22], ["Si", 0.3333, 0.1667, 0.22], ["Si", 0.5, 0.5, 0.22], ["Si", 0.6667, 0.8333, 0.22], ["Si", 0.5, 1.0, 0.22], ["Si", 0.6667, 0.3333, 0.22], ["Si", 0.8333, 0.6667, 0.22], ["Si", 0.8333, 0.1667, 0.22], ["C", 0.1667, 0.6667, 0.2337], ["C", 0.3333, 0.0, 0.2337], ["C", 0.1667, 0.1667, 0.2337], ["C", 0.3333, 0.5, 0.2337], ["C", 0.5, 0.8333, 0.2337], ["C", 0.5, 0.3333, 0.2337], ["C", 0.6667, 0.6667, 0.2337], ["C", 0.8333, 0.0, 0.2337], ["C", 0.6667, 0.1667, 0.2337], ["C", 0.8333, 0.5, 0.2337], ["C", 0.0, 0.8333, 0.2337], ["C", 0.0, 0.3333, 0.2337], ["H", 0.1667, 0.6667, 0.2571], ["H", 0.3333, 0.0, 0.2571], ["H", 0.1667, 0.1667, 0.2571], ["H", 0.3333, 0.5, 0.2571], ["H", 0.5, 0.8333, 0.2571], ["H", 0.5, 0.3333, 0.2571], ["H", 0.6667, 0.6667, 0.2571], ["H", 0.8333, 0.0, 0.2571], ["H", 0.6667, 0.1667, 0.2571], ["H", 0.8333, 0.5, 0.2571], ["H", 0.0, 0.8333, 0.2571], ["H", 0.0, 0.3333, 0.2571], ["O", 0.3667, 0.5149, 0.6846], ["La", 0.795, 0.0481, 0.8262], ["Al", 0.7735, 0.2749, 0.8874], ["O", 0.6625, 0.3176, 0.9641], ["La", 0.5755, 0.9121, 0.6693], ["O", 0.6905, 0.8323, 0.6346], ["O", 0.1952, 0.6375, 0.708], ["O", 0.4963, 0.8213, 0.7176], ["O", 0.0588, 0.3292, 0.697], ["La", 0.7235, 0.5177, 0.9312], ["O", 0.1941, 0.3391, 0.7996], ["O", 0.9796, 0.4881, 0.9657], ["O", 0.6682, 0.3415, 0.6357], ["O", 0.4503, 0.3775, 0.8371], ["La", 0.6162, 0.6881, 0.8633], ["La", 0.1155, 0.5813, 0.9281], ["O", 0.5762, 0.2877, 0.7839], ["La", 0.8527, 0.3113, 0.6694], ["O", 0.6186, 0.0437, 0.7908], ["O", 0.0528, 0.882, 0.7896], ["O", 0.9827, 0.0012, 0.6329], ["Al", 0.499, 0.3259, 0.8699], ["O", 0.8749, 0.4427, 0.9051], ["Al", 0.9885, 0.4777, 0.8021], ["La", 0.5439, 0.6412, 0.7347], ["O", 0.8137, 0.1436, 0.6349], ["O", 0.68, 0.8535, 0.9641], ["O", 0.9581, 0.0495, 0.7148], ["O", 0.3358, 0.923, 0.6871], ["Al", 0.8741, 0.8579, 0.7858], ["O", 0.7452, 0.7684, 0.6897], ["La", 0.4982, 0.8082, 0.9325], ["O", 0.8338, 0.6774, 0.635], ["O", 0.6957, 0.8257, 0.9021], ["O", 0.2581, 0.1077, 0.7558], ["La", 0.2022, 0.9715, 0.9333], ["Al", 0.7048, 0.2284, 0.7823], ["O", 0.0126, 0.8102, 0.7309], ["O", 0.7608, 0.5907, 0.8514], ["O", 0.6784, 0.1294, 0.9141], ["O", 0.6082, 0.4542, 0.7253], ["Al", 0.3285, 0.8153, 0.7177], ["Al", 0.6677, 0.1656, 0.951], ["O", 0.0819, 0.8897, 0.8816], ["Al", 0.4273, 0.0935, 0.663], ["O", 0.6185, 0.2553, 0.8684], ["Al", 0.3408, 0.5123, 0.6472], ["La", 0.2658, 0.1656, 0.8063], ["O", 0.8529, 0.518, 0.6902], ["O", 0.5314, 0.4594, 0.8965], ["O", 0.2932, 0.8738, 0.7513], ["La", 0.313, 0.3594, 0.93], ["La", 0.6247, 0.4727, 0.6717], ["O", 0.3435, 0.6687, 0.6349], ["La", 0.6493, 0.5149, 0.8056], ["Al", 0.1448, 0.0742, 0.8758], ["O", 0.1506, 0.3315, 0.9639], ["La", 0.4059, 0.8395, 0.7977], ["O", 0.8976, 0.0304, 0.7803], ["Al", 0.9175, 0.873, 0.7091], ["Al", 0.2559, 0.488, 0.7764], ["O", 0.794, 0.8152, 0.8212], ["La", 0.8776, 0.0338, 0.9297], ["La", 0.8569, 0.5462, 0.7406], ["O", 0.0112, 0.9932, 0.9637], ["O", 0.0027, 0.5025, 0.6354], ["O", 0.1586, 0.8031, 0.9649], ["O", 0.8807, 0.2201, 0.8677], ["O", 0.4861, 0.0072, 0.6345], ["O", 0.2407, 0.4925, 0.8976], ["O", 0.1063, 0.5157, 0.7726], ["O", 0.8202, 0.1642, 0.9654], ["O", 0.8397, 0.6764, 0.9644], ["La", 0.0064, 0.7446, 0.839], ["O", 0.176, 0.8481, 0.6315], ["O", 0.4911, 0.5054, 0.633], ["La", 0.1495, 0.1561, 0.672], ["O", 0.093, 0.1248, 0.844], ["O", 0.3903, 0.2135, 0.6872], ["O", 0.2955, 0.9382, 0.8275], ["O", 0.4314, 0.634, 0.7832], ["La", 0.9794, 0.2188, 0.7486], ["La", 0.4328, 0.9901, 0.8691], ["O", 0.511, 0.4998, 0.9625], ["O", 0.5107, 0.0088, 0.964], ["O", 0.8664, 0.2885, 0.8034], ["O", 0.1879, 0.3478, 0.635], ["O", 0.3381, 0.1608, 0.8808], ["O", 0.3338, 0.1511, 0.6352], ["O", 0.3195, 0.8435, 0.9091], ["O", 0.0092, 0.8901, 0.6762], ["O", 0.7765, 0.2792, 0.7461], ["O", 0.1047, 0.14, 0.9074], ["Al", 0.8503, 0.8358, 0.6522], ["O", 0.3232, 0.6523, 0.9635], ["La", 0.4886, 0.1947, 0.731], ["La", 0.0821, 0.7098, 0.6685], ["La", 0.1245, 0.3725, 0.8549], ["O", 0.087, 0.5572, 0.8342], ["O", 0.7545, 0.71, 0.7631], ["O", 0.5458, 0.8718, 0.8439], ["O", 0.3317, 0.1725, 0.9626], ["Al", 0.1522, 0.9171, 0.7561], ["Al", 0.2177, 0.4851, 0.7071], ["O", 0.6026, 0.1483, 0.6841], ["O", 0.274, 0.4435, 0.7401], ["O", 0.8814, 0.5567, 0.7949]]}, "definitions": "The barrier for holes is the channel's valence edge less the insulator's, and that for electrons is the insulator's conduction edge less the channel's. By our own rule, the glass's valence edge passes over one filled level for every 20 anions, which in oxides usually puts it 0.2 to 0.7 eV under the highest, and with nitrogen can put it further. Its conduction edge passes over up to as many empty levels that are spread over fewer than ten atoms.", "run_times": ["r²SCAN and HSE06 on the channel's crystal (8 atoms): 8 s on 16 vCPUs (Intel Xeon).", "melt, quench and vibrations of the glass with PET-MAD, 6 runs (100 atoms): 806 to 864 s each on 4 vCPUs (Intel Xeon).", "r²SCAN relaxation of the glass in the DFT code, 6 runs (100 atoms): 93 to 363 s each on 16 vCPUs (AMD EPYC, Intel Xeon).", "levels of the glass in the DFT code, once with HSE06 and twice with dielectric-dependent PBE0, 6 runs (100 atoms): 216 to 385 s each on 16 vCPUs (AMD EPYC).", "melt and quench of the insulator on the channel with PET-MAD, 10 runs (275 atoms): 606 to 1,588 s each on 16 vCPUs (AMD EPYC, Intel Xeon).", "r²SCAN relaxation of the stack in the DFT code, 10 runs (371 atoms): 227 to 747 s each on 16 vCPUs (AMD EPYC, Intel Xeon)."]}